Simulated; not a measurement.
{"formula": "BaNb4O6", "space_group": "P4/mmm", "property": "vacancy", "of": {"defect": "Ba vacancy", "charge": 0}, "method": {"name": "r²SCAN supercell, relaxed in a fixed cell", "program": "dft", "known_error": "In 25 pure metals the vacancy's energy was 0.3 eV from the measured one on average and up to 1.1 eV off; no alloy or metallic compound was checked, and of magnetic compounds only two oxides, whose O vacancies were 0.3 and 0.9 eV too high."}, "notes": ["It is in a supercell of 66 atoms that repeats every 9.4 Å.", "In the compound the chemical potential of Ba is at most its element's, and wherever it is lower, the vacancy costs less by as much."], "structure": {"cell": {"a": 4.192, "c": 8.215}, "sites": [["Ba", "1a", 0, 0, 0], ["Nb", "2e", 0, 0.5, 0.5], ["Nb", "2h", 0.5, 0.5, 0.2536], ["O", "1b", 0, 0, 0.5], ["O", "1c", 0.5, 0.5, 0], ["O", "4i", 0, 0.5, 0.243]], "relaxed_in": "r²SCAN", "starting_structure": "a calculated one from the Materials Project"}, "values": {"formation_energy_with_its_atom_put_in_its_element_eV": 4.14, "the_same_with_no_atom_moved_eV": 4.98, "element_as": "bcc Ba (space group Im-3m)", "change_of_net_moment_muB": 0.0}, "ground_state": {"method": "r²SCAN", "program": "dft", "energy_above_hull_meV_per_atom": 0, "magnetic_order": "none"}, "notes_on_the_results": {"notes": ["Relaxing moves the nearest atoms: 12 O by 0.07 Å outwards on average.", "A learned potential (PET-OMat) gave DFT its first guess, and found no other low minimum by pushing the atoms around this vacancy."]}, "run_times": {"this_property": ["The learned potential PET-OMat, relaxations of a supercell with a vacancy (65 atoms, 1 defect position): 31 s on 16 vCPUs (Intel Xeon).", "r²SCAN relaxation in a fixed cell, 2 runs (3×3×3 k-mesh): 1.9 min (65 atoms, 7 steps) and 5.2 min (66 atoms, 5 steps) on 16 vCPUs.", "r²SCAN single point, 5 runs: from 44 s (65 atoms, 3×3×3 k-mesh) to 4.4 min (65 atoms, 160 k-points) on 16 vCPUs, summing to 11 min.", "r²SCAN single point (11 atoms, 162 k-points): 6 s on 4 vCPUs (AMD EPYC).", "Together these used 5.1 vCPU-hours.", "Its runs, timed or not, include those on the perfect crystal, but not any shared ones behind its element's energy."]}}